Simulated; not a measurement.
{"formula": "Ag2HgSnS4", "space_group": "Pmn2_1", "property": "electric field gradients and quadrupole couplings", "method": {"name": "r²SCAN+rVV10", "program": "dft", "known_error": "These runs use's own PAW data, which differ from the ground state's."}, "notes": ["The gradients are for atoms at rest. Vzz is the tensor's principal value of largest size. A coupling is the size of eQVzz/h, for the isotope's tabulated quadrupole moment Q (Stone, IAEA, INDC(NDS)-0833, 2021). A site's number counts its element's sites in the structure's order.", "Spin–orbit coupling is left out, which can move the gradients at and beside Hg and Sn. In our tests it moved some heavy elements' by next to nothing, and Bi's in Bi₂Se₃ by over half.", "We haven't compared a gradient at Hg with measurement, so the known error doesn't cover it.", "The remaining notes are on the crystal's structure and ground state.", "The ground state's two gaps alone don't show whether spin–orbit coupling has inverted the bands.", "r²SCAN+rVV10 puts Cu's and Ag's filled d levels too high, so such a compound's gap is typically 0.6 to 1.1 eV too narrow, and can close."], "caution": "Some of these results are doubtful; see the notes after them.", "values": {"sites": {"Ag": {"Vzz_1e21_V_per_m2": 3.31, "asymmetry": 0.93}, "Hg": {"Vzz_1e21_V_per_m2": -4.93, "asymmetry": 0.85, "Vzz_axis": "at 17° to its shortest bond (to S)", "isotope": "201Hg", "quadrupole_coupling_size_MHz": 46.2, "highest_NQR_line_MHz": 25.7}, "Sn": {"Vzz_1e21_V_per_m2": 1.33, "asymmetry": 0.52}, "S1": {"Vzz_1e21_V_per_m2": 11.2, "asymmetry": 0.84, "isotope": "33S", "quadrupole_coupling_size_MHz": 18.8, "highest_NQR_line_MHz": 10.5}, "S2": {"Vzz_1e21_V_per_m2": 10.8, "asymmetry": 0.92, "isotope": "33S", "quadrupole_coupling_size_MHz": 18.2, "highest_NQR_line_MHz": 10.3}, "S3": {"Vzz_1e21_V_per_m2": 9.62, "asymmetry": 0.68, "isotope": "33S", "quadrupole_coupling_size_MHz": 16.1, "highest_NQR_line_MHz": 8.67}}}, "structure": {"cell": {"a": 8.003, "b": 7.174, "c": 6.772}, "sites": [["Ag", "4b", 0.2545, 0.1692, 0], ["Hg", "2a", 0, 0.647, 0.0154], ["Sn", "2a", 0, 0.3323, 0.5142], ["S", "2a", 0, 0.3208, 0.158], ["S", "2a", 0, 0.6474, 0.6361], ["S", "4b", 0.243, 0.1636, 0.6296]], "relaxed_in": "r²SCAN+rVV10", "starting_structure": "a calculated one from the Materials Project"}, "ground_state": {"method": "r²SCAN+rVV10", "program": "dft", "energy_above_hull_meV_per_atom": 17, "magnetic_order": "none"}, "notes_on_the_results": {"notes": ["Where the asymmetry is near 1, Vzz's sign and axis say little."]}, "run_times": {"this_property": ["r²SCAN+rVV10 single point with electric field gradients (16 atoms, 96 k-points): 39 s on 4 vCPUs (Intel Xeon)."]}}